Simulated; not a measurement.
{"formula": "C10H10O4", "space_group": "P-1", "property": "refractive index and optical absorption", "method": {"name": "r²SCAN+rVV10 by independent particles, moved to HSE06's gap, without excitons, local fields, phonons or spin–orbit coupling", "program": "dft", "known_error": "In our tests on three crystals of molecules or rare-gas atoms the refractive index was 6 to 9% too high, partly because their relaxed cells are denser than the measured ones."}, "notes": ["Local fields, which are strong in a molecule or a molecular ion, would lower the index most along its bonds, and can halve the birefringence, though they hardly changed a carbonate's.", "The onsets rest on HSE06's gap, which is too narrow in such crystals, and leave out excitons, which lower a real edge and so take back much of that error, or reverse it. In our two tests, that gap lay 0.3 and 0.4 eV above the measured edge of absorption.", "Coordinates of k are in the reciprocal axes of the conventional cell.", "The remaining notes are on the crystal's structure and ground state.", "In a crystal of molecules, the gap in r²SCAN+rVV10 was typically 35 to 45% narrower than by G₀W₀ in our tests."], "values": {"refractive_index_at_long_wavelengths": 1.64, "electronic_permittivity": 2.7, "refractive_index_at_589_nm": 1.66, "refractive_index_at_589_nm_by_polarisation": {"at 36° from a": 1.58, "at 27° from c": 1.63, "at 25° from b": 1.77}, "birefringence_at_long_wavelengths": 0.179, "birefringence_at_589_nm": 0.191, "abbe_number": 46, "onset_of_direct_absorption_at_1_per_μm_eV": 6.01, "onset_above_band_gap_eV": 0.04, "onset_of_direct_absorption_at_10_per_μm_eV": 6.5, "direct_absorption_at_589_nm_per_μm": 0, "efficiency_of_an_ideal_solar_cell_0.5_μm_thick_by_direct_absorption_percent": 0.0}, "structure": {"cell": {"a": 6.771, "b": 8.151, "c": 8.335, "alpha": 77.99, "beta": 88.75, "gamma": 88.37}, "sites": [["C", "2i", 0.0394, 0.2471, 0.4651], ["C", "2i", 0.0814, 0.8259, 0.8964], ["C", "2i", 0.1201, 0.6728, 0.824], ["C", "2i", 0.1507, 0.7085, 0.6375], ["C", "2i", 0.1917, 0.3686, 0.4114], ["C", "2i", 0.2903, 0.565, 0.9122], ["C", "2i", 0.2975, 0.396, 0.8816], ["C", "2i", 0.3136, 0.4732, 0.3631], ["C", "2i", 0.3074, 0.2558, 0.8563], ["C", "2i", 0.304, 0.8392, 0.5793], ["H", "2i", -0.0166, 0.602, 0.8493], ["H", "2i", 0.0011, 0.2437, 0.5939], ["H", "2i", 0.083, 0.9757, 0.1239], ["H", "2i", 0.0953, 0.1226, 0.4553], ["H", "2i", 0.2103, 0.5924, 0.6061], ["H", "2i", 0.2754, 0.5605, 0.0439], ["H", "2i", 0.3175, 0.1304, 0.8369], ["H", "2i", 0.4194, 0.5685, 0.3225], ["H", "2i", 0.4302, 0.627, 0.8742], ["H", "2i", 0.4501, 0.9472, 0.3893], ["O", "2i", 0.0435, 0.0653, 0.1878], ["O", "2i", 0.1534, 0.8405, 0.0265], ["O", "2i", 0.3466, 0.8593, 0.4225], ["O", "2i", 0.3801, 0.9191, 0.671]], "relaxed_in": "r²SCAN+rVV10", "starting_structure": "a measured one from the Crystallography Open Database"}, "ground_state": {"method": "r²SCAN+rVV10", "program": "dft", "energy_above_hull_meV_per_atom": 326, "magnetic_order": "none"}, "notes_on_the_results": {"notes": ["Every transition is moved up by 1.09 eV, which makes the least direct gap 5.99 eV, as in HSE06. That is also its band gap, to within 0.02 eV.", "The transition across r²SCAN+rVV10's least direct gap, at a point near k = (0.08, 0.23, 0.44), is weak: its Kane energy 2|p|²/m is 0.04 eV, as a mean over polarisations. The first transition at that point whose mean Kane energy is 1 eV or more lies 1.63 eV higher.", "Some polarisation reaches 1 per μm at 5.99 eV, and at 6.12 eV all of them do, a spread of 0.13 eV. The first polarisation lies at 23° from a and the last at 48° from c, 70° apart.", "Up to 13 eV, the mean ε₂, smoothed by 0.1 eV, has peaks of 0.84 at 6.6 eV and 6.2 at 8.1 eV.", "The remaining notes are on the crystal's structure and ground state.", "Its volume ends 5% smaller than in the measured structure from which it began. The calculation leaves out thermal and zero-point expansion."]}, "run_times": {"this_property": ["HSE06 single point with band energies (48 atoms, 12 k-points, bands at 9 k-points): 32 s on 16 vCPUs (Intel Xeon).", "r²SCAN+rVV10 single point with independent-particle optics (48 atoms, 36 k-points, 186 bands, k·p interpolation between the k-points): 44 s on 16 vCPUs (Intel Xeon).", "r²SCAN+rVV10 single point with independent-particle optics (48 atoms, 36 k-points, 1 k-point for the optics, 77 empty bands): 41 s on 16 vCPUs (Intel Xeon).", "Together these used 31 vCPU-minutes."]}}